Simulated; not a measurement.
{"formula": "Ti3Ta2Co2", "space_group": "C2/m", "property": "magnetic ground state among collinear orders", "method": {"name": "r²SCAN", "program": "dft", "known_error": "On metals of V to Ni other than oxides and halides in our tests, it told rightly whether a magnet has a net moment or is an antiferromagnet in 82 of 96, made strong magnets' net moments 14% too large on average, and gave moments to 13 of 22 that have no magnetic order. Its competing phases and elements may have used any of our builds. Put on one zero, their energies agreed within 0.13 meV per atom in nine of ten, but about one magnetic run in fifty ended in another state."}, "notes": ["The moments are spins alone, and a site's is that within a sphere whose radius is about 0.4 of its atom's shortest bond.", "A label such as Ti1 counts that element's sites, in the structure's order.", "The values with spin–orbit coupling rest on a further run, with no atom moved and the spins started along c. All the others leave it out.", "Moments that are too large can reverse the polarisation's sign, as they do in iron.", "r²SCAN puts the magnetic metals Cr, Fe and Co too low in energy beside many of their compounds, so one that has been made can seem unstable, most of all where that element is among its competing phases.", "In our tests r²SCAN made most magnetic metals' net moments too large, a few by over half. A weak moment can be several times too large, and even a large one may not be real."], "caution": "Some of these results are doubtful; see the notes after them.", "values": {"magnetic_order": "ferromagnetic", "kind_of_order_is_decided_in_this_method": false, "net_moment_μB_per_formula_unit": 0.55, "magnetisation_T": 0.06, "site_moments_μB": {"Ti1": -0.12, "Ti2": -0.08, "Co": 0.55}, "spin_polarisation_at_fermi_level_percent": -2, "with_spin_orbit": {"sizes_of_spin_moments_μB": {"Co": 0.55}, "net_spin_moment_μB_per_formula_unit": 0.54}, "without_it_on_the_same_k_points": {"sizes_of_spin_moments_μB": {"Co": 0.55}, "net_spin_moment_μB_per_formula_unit": 0.52}, "list_of_orders": [{"order": "parallel spins", "energy_meV_per_magnetic_atom": 0}, {"order": "spins opposed in all of the Co–Co pairs at 3.81 Å, none at 3.96 Å and all at 4.95 Å", "energy_meV_per_magnetic_atom": 2.8}, {"order": "spins opposed in none of the Co–Co pairs at 3.81 Å, all at 3.96 Å and all at 4.95 Å", "energy_meV_per_magnetic_atom": 5.4}, {"order": "spins opposed in all of the Co–Co pairs at 3.81 Å, all at 3.96 Å and none at 4.95 Å", "energy_meV_per_magnetic_atom": 6.8}]}, "structure": {"cell": {"a": 10.346, "b": 2.955, "c": 7.748, "beta": 115.08}, "sites": [["Ti", "2a", 0, 0, 0], ["Ti", "4i", 0.1101, 0, 0.4445], ["Ta", "4i", 0.3438, 0, 0.1733], ["Co", "4i", 0.3356, 0, 0.762]], "relaxed_in": "r²SCAN", "starting_structure": "a calculated one from the Alexandria database"}, "ground_state": {"method": "r²SCAN", "program": "dft", "energy_above_hull_meV_per_atom": 100}, "notes_on_the_results": {"notes": ["By their coarse meshes of k-points, the list's energies can be several meV off.", "The polarisation is averaged over about 0.1 eV, and is negative since it favours the minority spin.", "The magnetic order is undecided, since the lowest states are too close to rank with confidence. One of them has opposed spins and no net moment, and the values are for another.", "This is the lowest state found from 15 collinear starts. The list's distances and energies, per Co, are from rougher runs with fewer k-points, on the structure relaxed from parallel spins. With the two compared states relaxed and with the full k-points, the best other state lies 2.4 meV per Co higher. The list leaves out further states, from +7.8 up."]}}